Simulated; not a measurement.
{"step": "Al(CH3)2Cl* → Al(CH3)2* + Cl*", "covered_by": "CH2CHCH2*, 3 in the cell, or 3.0 a nm²", "face": "RhAl(110)", "about": "Part of a network of reactions for the thermal atomic layer deposition of RhAl on itself. The slab was cut from the crystal at rev-vdW-DF2's lattice (a = 2.990 Å), and is 6.4 Å thick, with its lowest 50% of atoms held and Al and Rh outermost. In rev-vdW-DF2 it had the lowest surface energy of 8 endings of 5 low-index faces that aren't polar, each in its smallest cell, at chemical potentials midway between those of the film's equilibria with its two neighbouring solids. In rev-vdW-DF2's tests of this slab with Cl, CO and an adatom, a finer k-mesh than the energies' moved an energy of adsorption by up to 0.04 eV (2.3%), a wider cell (where the site was the same) by 0.009 eV (0.5%), and more held layers by 0.06 eV (3.7%), where the percentages are of those energies' mean size.", "method": "Plane-wave PAW DFT in our DFT code. rev-vdW-DF2 made the structures and vibrations, from starts that learned potentials proposed, and r²SCAN+rVV10, optB88-vdW and RPBE are single points on those structures. optB88-vdW is close kin to rev-vdW-DF2, so their agreement shows little. RPBE has no dispersion, so it binds large fragments too weakly, to the slab and to each other. A star marks what is adsorbed. Energies are electronic, with no zero-point energy unless they say so. PET-MAD ran with D3 dispersion. The slab is Al32Rh32, with its lowest 32 atoms held, in a cell of 1.01 nm² by 25 Å, with a dipole correction. Its k-mesh is 2×2 shifted for structures and 3×3 for energies, which are extrapolated from a Gaussian smearing of 0.2 eV. Each energy had a search for lower electronic states. rev-vdW-DF2's also tested for a magnet, and the other methods have spin only where it found one. In a bond or a structure the slab's atoms are marked (s) and the layer's (l), and z is from the slab's highest atom under the layer alone. Atoms count as bonded within 1.22 times the sum of their covalent radii plus 0.1 Å, and hollows of different stacking aren't told apart. Wavenumbers are with the slab held still, so by the reduced mass the stretch of a bond to one of its atoms is too low, by up to about half where that atom is much the lighter. The layer is held still too, so the stretch of a heavy atom's bond to one of its light atoms can be several times too low. The layer's copies are spectators, and whatever the equation names is added to them. Every structure has that same count, which stay whole on the slab but are arranged anew, and its energy is taken against the layer alone, as its own search arranged it, which needn't be the lowest way. What is added can squeeze the spectators into the rest of a small cell, which can cost more than on a wide face at this coverage. Only a metal atom that is added, bare or in a complex, may bond to spectators, and not if one of its ligands is their like. Any other bond to one counts as another species, and so as another step. Whether such a layer would form, or last at a process's temperature, isn't tested here. Each reactant and product is at its lowest found, in a cell of its own with the whole layer. But Al(CH3)2Cl* was sought by landing the free molecule, so a lower form may lie behind a barrier. A path may pass through such a form, and the values still count from the given one.", "the_layer_alone_in_rev-vdW-DF2": {"copies_by_their_bonds": {"C to 1 Rh (×3)": 3}}, "search": "The learned potential PET-MAD began 18 scans and 40 guesses with the bonds half made, tried tops in 64 further arrangements of the spectators, and refined the lowest. DFT tried 2 of its lowest paths, and a lower one may exist. Moves between sites, of the spectators too, are taken to be faster than the step.", "known_errors": ["Against 15 barriers of small molecules on Ru, Rh, Ir and NiAl, derived from measurements (three are those of functionals that match molecular beams, one of them RPBE), the mean absolute error was 0.41 eV (46% of the mean size) in rev-vdW-DF2, 0.50 (55%) in r²SCAN+rVV10, 0.35 (39%) in optB88-vdW and 0.16 (18%) in RPBE. On average rev-vdW-DF2 put the 7 from the gas 0.56 eV (77%) too low, the 5 splittings on the surface 0.29 eV (31%) too low and the 3 recombinations 0.28 eV (22%) too high. In rev-vdW-DF2, 29 differences between them of over 0.2 eV (0.87 on average) were 58% off, and 86% had the right sign. So rev-vdW-DF2 missed our pass mark (0.2 eV and 25%, with differences under 50% off and 85% right in sign). RPBE met it. Trends between faces are barely tested. No measured case had a halogen, a precursor or a large ligand, or was on Mo or a silicide.", "In all 26 whole reactions that were checked against tabulated enthalpies (of metal halides, carbonyls and RuO₄), all four methods put the way from the gaseous precursor to the film too far uphill, by a mean 1.6 to 1.9 eV a molecule (47% to 57% of the mean size). Their spread doesn't show this error, and how it's shared among the steps is unknown.", "That check is of clean faces. Among spectators only two values were checked, water's binding among O on Ru and CO's barrier to burning among O on Rh (with 0.44 of a layer, against the measured 0.5), and the mean absolute error was 0.18 eV (20% of the mean size) in rev-vdW-DF2, 0.33 (37%) in r²SCAN+rVV10, 0.18 (21%) in optB88-vdW and 0.27 (30%) in RPBE. These are too few for a pass.", "A lower arrangement may exist. A fragment that is no step's reactant has seldom had such a start.", "Of 161 random states and tops on covered faces, a search twice as long from another seed found one lower by over 0.1 eV for 29 (18%), by 1.12 eV at most, and only a higher one for 25. It found one for 1 of the 2 that had none.", "In 14 random cases with no spin in the narrower cells, VASP's r²SCAN+rVV10 gave the saddles' heights over their two ends within 0.008 eV of this program's on average (1.0% of their mean size), and 0.04 eV at worst."], "outcome": "The top is a saddle that was converged on DFT's forces, with a negative curvature along its mode. DFT relaxations from its two sides gave the structures before and after it. Those could stop at 0.05 eV/Å, so either may be a shelf and no true minimum.", "top_above_the_reactants_eV": {"covered": {"r²SCAN+rVV10": 0.63}, "clean": {"rev-vdW-DF2": 0.09, "r²SCAN+rVV10": 0.03, "optB88-vdW": 0.12, "RPBE": 0.14}}, "top_above_the_free_molecule_eV": {"covered": {"r²SCAN+rVV10": -1.09, "optB88-vdW": -0.86, "RPBE": 0.85, "signs": "differ, but only by RPBE's"}, "clean": {"rev-vdW-DF2": -1.53, "r²SCAN+rVV10": -1.83, "optB88-vdW": -1.45, "RPBE": -0.42}}, "rise_of_the_top_from_the_clean_face_eV": {"r²SCAN+rVV10": 0.74, "optB88-vdW": 0.59, "RPBE": 1.27, "signs": "agree"}, "entrance": "PET-MAD pressed the molecule through the layer onto the slab and lifted it off in several ways, and DFT relaxed only the highest point of the lowest one or two, with the height of its centre held and springs that keep its bonds from stretching far, which can raise it. A point whose layer then moved by over 0.8 Å is passed over, so the easiest way in may be lower. It lay 4.5 Å from the slab, and at -0.28 eV against the free molecule in rev-vdW-DF2. So no clear barrier over the gas was seen, but the potential may hide one further in. The layer moved by up to 0.3 Å in that relaxation, so a point further in may lie higher.", "rates": {"about": "By transition-state theory, at kT/h over the highest in free energy of the top and the two sides, with no tunnelling, diffusion or count of equivalent paths. Where two fragments meet, a constant is per site, and is to be multiplied by both coverages. The adsorbate's atoms vibrate harmonically on a rigid slab, with imaginary modes and those under 50 cm⁻¹ raised to that, which understates the entropy of what is loosely bound. They leave out the layer's own vibrations and the entropy of its arrangements. The products apart have no energy here, so no rise to them is counted.", "°C": [200, 300, 400], "forward": {"rev-vdW-DF2_zero_point_change_to_the_top_eV": -0.02, "rev-vdW-DF2_prefactor_over_the_top_at_300_°C_per_s": "4.3e+12", "log10_rate_constant_per_s": {"rev-vdW-DF2": [5.7, 6.9, 7.8], "r²SCAN+rVV10": [6.1, 7.2, 8.1], "optB88-vdW": [5.6, 6.9, 7.8], "RPBE": [4.2, 5.7, 6.8], "range": [1.9, 1.5, 1.3], "range_without_RPBE": [0.5, 0.3, 0.3]}}, "from_the_gas": {"about": "Of an ideal gas that is trapped at every collision, and then either leaves or takes this step, on 15 sites a nm². It assumes a free way to where the path begins, which may be a ready hole in the layer, so the real chance may be orders of magnitude lower.", "collisions_per_site_and_s_at_10_Pa": [8400.0, 7600.0, 7000.0], "log10_chance_per_collision_if_the_way_in_is_free": {"rev-vdW-DF2": [0.0, -0.1, -0.3], "r²SCAN+rVV10": [0.0, 0.0, 0.0], "optB88-vdW": [0.0, 0.0, -0.2], "RPBE": [-15.5, -13.8, -12.5], "range": [15.5, 13.8, 12.5], "range_without_RPBE": [0.0, 0.1, 0.3]}}}, "in_rev-vdW-DF2": {"apart": {"Al(CH3)2Cl*": "Al to 1 Rh; Cl to 1 Rh", "Al(CH3)2*": "Al to 2 Al and 2 Rh"}, "along_the_path": {"before": {"eV_against_the_top_on_the_structures_mesh": -0.56, "parting_Al1–Cl10_Å": 2.35, "bonded": "Al to 1 Rh; Cl to 1 Rh"}, "top": {"eV_against_the_top_on_the_structures_mesh": 0.0, "parting_Al1–Cl10_Å": 2.78, "bonded": "Al to 2 Al and 2 Rh; Cl to 1 Al and 1 Rh"}, "after": {"eV_against_the_top_on_the_structures_mesh": -0.02, "parting_Al1–Cl10_Å": 3.28, "bonded": "Al to 2 Al and 2 Rh; Cl to 1 Al and 2 Rh"}}, "at_the_top": {"bonds_to_the_slab_Å": {"Al1–Rh(s)": [2.58, 2.83], "Al1–Al(s)": [3.06, 3.09], "Cl10–Rh(s)": [2.57], "Cl10–Al(s)": [2.66]}, "own_bonds_Å": {"Al1–C2": 1.99, "Al1–C6": 1.99, "Al1–Cl10": 2.78}, "bader_charge_e": -0.1, "bader_charges_e": {"Al1": 2.03, "C2": -0.68, "Cl10": -0.66}, "work_function_eV": {"the_layer_alone": 3.93, "with_it": 4.38}, "wavenumbers_cm-1": "28i 74 92 109 120 134 151 173 189 222 234 245 537 561 574 614 622 690 1148 1157 1390 1397 1401 1410 2907 2914 2970 2974 3036 3043", "to_the_nearest_spectators_Å": ["H3–H(l) 1.92", "H7–H(l) 1.95", "Cl10–H(l) 2.94"], "structure_Å": "Al1 0.00 0.00 2.13; C2 1.39 -0.82 3.30; H3 2.17 -1.42 2.83; H4 0.87 -1.47 4.03; H5 1.88 -0.02 3.88; C6 -1.36 0.68 3.41; H7 -2.08 1.43 3.05; H8 -0.80 1.15 4.24; H9 -1.93 -0.15 3.85; Cl10 1.04 2.58 2.12; Al(s) -1.60 1.37 -0.10; Al(s) 1.89 -1.11 -0.05; Rh(s) -0.66 -1.00 -0.15; Rh(s) 1.08 1.34 -0.13; Al(s) 0.17 3.75 -0.10; H(l) 3.39 -2.88 2.58; H(l) -3.84 2.08 2.52; H(l) 3.62 3.98 2.23"}}, "run_times": ["a search for a fragment's layers with the learned potential PET-MAD (144 atoms): 6,071 s on 16 vCPUs (AMD EPYC).", "anneals by molecular dynamics, and relaxations with a learned potential, and not DFT (88 atoms): 100 s on one shared H100.", "relaxations with a learned potential, and not DFT (88 atoms): 2 s on one shared H100.", "rev-vdW-DF2 relaxation of a slab in our DFT code, 5 runs (88 atoms): 99 to 223 s each on 16 vCPUs (AMD EPYC).", "rev-vdW-DF2 single point on a slab in our DFT code, with a search for lower electronic states, 3 runs (88 to 98 atoms): 27 to 292 s each on 16 vCPUs (Intel Xeon).", "a search for a fragment's poses with the learned potential PET-MAD (74 atoms): 613 s on 16 vCPUs (AMD EPYC).", "a search for a step's saddles with the learned potential PET-MAD, 2 runs (74 to 98 atoms): 274 to 1,787 s each on 16 vCPUs (AMD EPYC).", "a search for a fragment's poses among spectators with the learned potential PET-MAD (98 atoms): 923 s on 16 vCPUs (Intel Xeon).", "rev-vdW-DF2 search for a saddle and its ends in our DFT code, with the learned potential PET-MAD choosing the steps (98 atoms): 444 s on 16 vCPUs (AMD EPYC).", "r²SCAN+rVV10 single point on a slab in our DFT code, with a search for lower electronic states, 2 runs (88 to 98 atoms): 105 to 136 s each on 16 vCPUs (AMD EPYC).", "optB88-vdW single point on a slab in our DFT code, with a search for lower electronic states, 2 runs (88 to 98 atoms): 44 to 46 s each on 16 vCPUs (AMD EPYC).", "RPBE single point on a slab in our DFT code, with a search for lower electronic states, 2 runs (88 to 98 atoms): 33 to 42 s each on 16 vCPUs (AMD EPYC).", "rev-vdW-DF2 force constants of an adsorbate by finite differences in our DFT code, 2 runs (98 atoms): 335 to 389 s each on 16 vCPUs (AMD EPYC, Intel Xeon)."]}